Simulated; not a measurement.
{"material": "amorphous Al₀.₇Zn₀.₃O₁.₃₅ on GaN", "family": "amorphous insulators on GaN and silicon carbide", "design": {"channel": "GaN", "host": "Al", "guest": "Zn", "share": 0.3, "nitrogen": 0}, "what": "one periodic stack of amorphous Al₀.₇Zn₀.₃O₁.₃₅ and GaN(0001), with two interfaces", "formula": "Al40Ga120Zn17H18N120O86", "method": "Quenched from the melt with the learned potential PET-MAD, and partly relaxed in r²SCAN with the channel's inner planes held. The barriers use this stack's line-up, HSE06 edges for the channel, and dielectric-dependent PBE0 edges for the vibrating glass. The channel is two mirrored halves, whose backs are capped with hydrogen and face each other across a gap.", "check_against_measurements": {"summary": "Barriers for holes were compared with 18 photoemission values from three groups, mostly of simple oxides on GaN. A change of insulator within one group's values was 0.63 eV off, against 1.03 eV for predicting no change, but among the metal oxides alone it was hardly better than predicting no change. Barriers for electrons failed the same check (1.6 eV off, no better than no change), and oxynitrides, the interface's own dipole and the other properties are unchecked.", "properties": {"barrier for holes": {"bar": "missed, with an error in a change of 0.63 eV, where 0.5 was allowed and predicting no change gives 1.03", "least_change_taken_as_resolved": "0.65 eV"}}, "failed": {"barrier for electrons": "an error in a change of 1.63 eV, against a bar of 0.50 and 1.60 for predicting no change"}}, "known_limit": "Against 12 measured cases on GaN and SiC, ten of this method's conduction edges were within about 0.8 eV, as often high as low. MgO's was about 3 eV too low, and that of an oxide of Al and Ti 1.5 eV too high. So a change in the barrier for electrons between insulators was no better than predicting none.", "caveats": ["By our own rule, a cell is partly crystallised if its cations' strongest Bragg peak is over half a perfect crystal's. Glassy ones have 0.15 to 0.4 of it, and some lie between.", "The hybrid's gaps of these glasses can miss those of real films by about 2 eV either way. Silica's is 9.9 eV against a measured 8.9 (Afanas'ev and Stesmans, 2000), and MgO's barriers on GaN are 2.3 eV for holes and 0.1 for electrons, against a measured 1.2 and 2.8 (Supardan and colleagues, 2019)."], "against_photoemission": "This very pair wasn't compared. In the check's Al₂O₃ on GaN, the insulator's conduction edge over the channel's valence edge is 0.13 eV above the median of 3 series of measurements (whose values span 0.8 eV), and the barrier for holes is within 0.1 eV of the median of 2 series of measurements (whose values span 0.8 eV). This design may miss by another amount.", "quench_ps": 13.8, "partly_crystallised": false, "strongest_bragg_peak_of_the_cations": 0.225, "barriers_ev": {"electrons": 1.789, "holes": 1.107}, "r2scan_gap_at_one_k_point_ev": 1.907, "largest_force_left_ev_angstrom": 0.094, "structure_from_learned_potential": {"lattice_angstrom": [[9.567, 5.524, 0.0], [-9.567, 5.524, 0.0], [0.0, 0.0, 47.84]], "sites_fractional": [["Ga", 0.0037, 0.4995, 0.5864], ["Ga", 0.1709, 0.833, 0.5865], ["Ga", 0.003, 0.9997, 0.5859], ["Ga", 0.1699, 0.3327, 0.5861], ["Ga", 0.3352, 0.6685, 0.5867], ["Ga", 0.337, 0.1631, 0.5837], ["Ga", 0.5007, 0.495, 0.5861], ["Ga", 0.6685, 0.833, 0.5855], ["Ga", 0.5012, 0.9967, 0.5867], ["Ga", 0.6683, 0.3339, 0.5878], ["Ga", 0.8311, 0.6627, 0.5862], ["Ga", 0.8343, 0.1654, 0.5871], ["N", 0.1678, 0.6658, 0.5728], ["N", 0.3374, 0.9966, 0.5719], ["N", 0.1677, 0.1658, 0.5728], ["N", 0.3357, 0.5009, 0.5736], ["N", 0.5018, 0.831, 0.5728], ["N", 0.5039, 0.331, 0.5719], ["N", 0.6655, 0.6651, 0.5729], ["N", 0.8362, 0.0006, 0.573], ["N", 0.6673, 0.1662, 0.5742], ["N", 0.8364, 0.4996, 0.5735], ["N", 0.0008, 0.8307, 0.5739], ["N", 0.0007, 0.33, 0.5733], ["Ga", 0.1667, 0.6666, 0.5322], ["Ga", 0.3341, 0.9992, 0.5317], ["Ga", 0.1664, 0.1667, 0.5319], ["Ga", 0.3339, 0.5005, 0.5324], ["Ga", 0.5, 0.8329, 0.5321], ["Ga", 0.5012, 0.3333, 0.5318], ["Ga", 0.6663, 0.6664, 0.5321], ["Ga", 0.8339, 0.0006, 0.5321], ["Ga", 0.6665, 0.1668, 0.5328], ["Ga", 0.8337, 0.4997, 0.5325], ["Ga", 0.0003, 0.8328, 0.5325], ["Ga", 0.9998, 0.3326, 0.5324], ["N", 0.0, 0.5, 0.5188], ["N", 0.1667, 0.8333, 0.5188], ["N", 0.0, 0.0, 0.5188], ["N", 0.1667, 0.3333, 0.5188], ["N", 0.3333, 0.6667, 0.5188], ["N", 0.3333, 0.1667, 0.5188], ["N", 0.5, 0.5, 0.5188], ["N", 0.6667, 0.8333, 0.5188], ["N", 0.5, 0.0, 0.5188], ["N", 0.6667, 0.3333, 0.5188], ["N", 0.8333, 0.6667, 0.5188], ["N", 0.8333, 0.1667, 0.5188], ["Ga", 0.0, 0.5, 0.4779], ["Ga", 0.1667, 0.8333, 0.4779], ["Ga", 0.0, 0.0, 0.4779], ["Ga", 0.1667, 0.3333, 0.4779], ["Ga", 0.3333, 0.6667, 0.4779], ["Ga", 0.3333, 0.1667, 0.4779], ["Ga", 0.5, 0.5, 0.4779], ["Ga", 0.6667, 0.8333, 0.4779], ["Ga", 0.5, 0.0, 0.4779], ["Ga", 0.6667, 0.3333, 0.4779], ["Ga", 0.8333, 0.6667, 0.4779], ["Ga", 0.8333, 0.1667, 0.4779], ["N", 0.1667, 0.6667, 0.4645], ["N", 0.3333, 1.0, 0.4645], ["N", 0.1667, 0.1667, 0.4645], ["N", 0.3333, 0.5, 0.4645], ["N", 0.5, 0.8333, 0.4645], ["N", 0.5, 0.3333, 0.4645], ["N", 0.6667, 0.6667, 0.4645], ["N", 0.8333, 1.0, 0.4645], ["N", 0.6667, 0.1667, 0.4645], ["N", 0.8333, 0.5, 0.4645], ["N", 0.0, 0.8333, 0.4645], ["N", 1.0, 0.3333, 0.4645], ["Ga", 0.1667, 0.6667, 0.4236], ["Ga", 0.3333, 1.0, 0.4236], ["Ga", 0.1667, 0.1667, 0.4236], ["Ga", 0.3333, 0.5, 0.4236], ["Ga", 0.5, 0.8333, 0.4236], ["Ga", 0.5, 0.3333, 0.4236], ["Ga", 0.6667, 0.6667, 0.4236], ["Ga", 0.8333, 1.0, 0.4236], ["Ga", 0.6667, 0.1667, 0.4236], ["Ga", 0.8333, 0.5, 0.4236], ["Ga", 0.0, 0.8333, 0.4236], ["Ga", 1.0, 0.3333, 0.4236], ["N", 0.0, 0.5, 0.4102], ["N", 0.1667, 0.8333, 0.4102], ["N", 0.0, 0.0, 0.4102], ["N", 0.1667, 0.3333, 0.4102], ["N", 0.3333, 0.6667, 0.4102], ["N", 0.3333, 0.1667, 0.4102], ["N", 0.5, 0.5, 0.4102], ["N", 0.6667, 0.8333, 0.4102], ["N", 0.5, 0.0, 0.4102], ["N", 0.6667, 0.3333, 0.4102], ["N", 0.8333, 0.6667, 0.4102], ["N", 0.8333, 0.1667, 0.4102], ["Ga", 0.0, 0.5, 0.3693], ["Ga", 0.1667, 0.8333, 0.3693], ["Ga", 0.0, 0.0, 0.3693], ["Ga", 0.1667, 0.3333, 0.3693], ["Ga", 0.3333, 0.6667, 0.3693], ["Ga", 0.3333, 0.1667, 0.3693], ["Ga", 0.5, 0.5, 0.3693], ["Ga", 0.6667, 0.8333, 0.3693], ["Ga", 0.5, 0.0, 0.3693], ["Ga", 0.6667, 0.3333, 0.3693], ["Ga", 0.8333, 0.6667, 0.3693], ["Ga", 0.8333, 0.1667, 0.3693], ["N", 0.1667, 0.6667, 0.356], ["N", 0.3333, 1.0, 0.356], ["N", 0.1667, 0.1667, 0.356], ["N", 0.3333, 0.5, 0.356], ["N", 0.5, 0.8333, 0.356], ["N", 0.5, 0.3333, 0.356], ["N", 0.6667, 0.6667, 0.356], ["N", 0.8333, 1.0, 0.356], ["N", 0.6667, 0.1667, 0.356], ["N", 0.8333, 0.5, 0.356], ["N", 0.0, 0.8333, 0.356], ["N", 1.0, 0.3333, 0.356], ["H", 0.3333, 1.0, 0.3346], ["H", 0.1667, 0.1667, 0.3346], ["H", 0.3333, 0.5, 0.3346], ["H", 0.5, 0.8333, 0.3346], ["H", 0.6667, 0.6667, 0.3346], ["H", 0.6667, 0.1667, 0.3346], ["H", 0.8333, 0.5, 0.3346], ["H", 0.0, 0.8333, 0.3346], ["H", 1.0, 0.3333, 0.3346], ["Ga", 0.0025, 0.5041, 0.007], ["Ga", 0.1663, 0.8392, 0.9979], ["Ga", 0.9961, 0.0004, 0.9997], ["Ga", 0.1645, 0.3326, 0.0013], ["Ga", 0.3285, 0.6654, 0.9986], ["Ga", 0.3352, 0.1724, 0.9967], ["Ga", 0.4945, 0.5041, 0.0022], ["Ga", 0.6669, 0.8351, 0.0005], ["Ga", 0.4991, 0.0017, 0.0011], ["Ga", 0.6685, 0.3347, 0.9999], ["Ga", 0.8244, 0.6664, 0.0017], ["Ga", 0.8312, 0.1656, 0.0018], ["N", 0.1657, 0.6744, 0.0134], ["N", 0.3313, 0.0038, 0.0126], ["N", 0.168, 0.1669, 0.0128], ["N", 0.3259, 0.499, 0.0149], ["N", 0.4958, 0.8324, 0.0126], ["N", 0.5018, 0.3367, 0.012], ["N", 0.6616, 0.6672, 0.0157], ["N", 0.8318, 0.0018, 0.0147], ["N", 0.6666, 0.1689, 0.014], ["N", 0.8335, 0.5016, 0.0138], ["N", 0.9969, 0.8326, 0.012], ["N", 0.9981, 0.3344, 0.014], ["Ga", 0.1691, 0.6701, 0.0548], ["Ga", 0.3329, 0.001, 0.0536], ["Ga", 0.1676, 0.1663, 0.0538], ["Ga", 0.3324, 0.5002, 0.0549], ["Ga", 0.4997, 0.8328, 0.0538], ["Ga", 0.4995, 0.3331, 0.0537], ["Ga", 0.6657, 0.667, 0.0553], ["Ga", 0.8331, 0.9994, 0.0548], ["Ga", 0.6665, 0.1668, 0.0547], ["Ga", 0.8318, 0.5, 0.0553], ["Ga", 0.0004, 0.8337, 0.0537], ["Ga", 0.0001, 0.332, 0.0554], ["N", 0.0, 0.5, 0.0677], ["N", 0.1667, 0.8333, 0.0677], ["N", 0.0, 0.0, 0.0677], ["N", 0.1667, 0.3333, 0.0677], ["N", 0.3333, 0.6667, 0.0677], ["N", 0.3333, 0.1667, 0.0677], ["N", 0.5, 0.5, 0.0677], ["N", 0.6667, 0.8333, 0.0677], ["N", 0.5, 0.0, 0.0677], ["N", 0.6667, 0.3333, 0.0677], ["N", 0.8333, 0.6667, 0.0677], ["N", 0.8333, 0.1667, 0.0677], ["Ga", 0.0, 0.5, 0.1086], ["Ga", 0.1667, 0.8333, 0.1086], ["Ga", 0.0, 0.0, 0.1086], ["Ga", 0.1667, 0.3333, 0.1086], ["Ga", 0.3333, 0.6667, 0.1086], ["Ga", 0.3333, 0.1667, 0.1086], ["Ga", 0.5, 0.5, 0.1086], ["Ga", 0.6667, 0.8333, 0.1086], ["Ga", 0.5, 0.0, 0.1086], ["Ga", 0.6667, 0.3333, 0.1086], ["Ga", 0.8333, 0.6667, 0.1086], ["Ga", 0.8333, 0.1667, 0.1086], ["N", 0.1667, 0.6667, 0.122], ["N", 0.3333, 1.0, 0.122], ["N", 0.1667, 0.1667, 0.122], ["N", 0.3333, 0.5, 0.122], ["N", 0.5, 0.8333, 0.122], ["N", 0.5, 0.3333, 0.122], ["N", 0.6667, 0.6667, 0.122], ["N", 0.8333, 1.0, 0.122], ["N", 0.6667, 0.1667, 0.122], ["N", 0.8333, 0.5, 0.122], ["N", 0.0, 0.8333, 0.122], ["N", 1.0, 0.3333, 0.122], ["Ga", 0.1667, 0.6667, 0.1629], ["Ga", 0.3333, 1.0, 0.1629], ["Ga", 0.1667, 0.1667, 0.1629], ["Ga", 0.3333, 0.5, 0.1629], ["Ga", 0.5, 0.8333, 0.1629], ["Ga", 0.5, 0.3333, 0.1629], ["Ga", 0.6667, 0.6667, 0.1629], ["Ga", 0.8333, 1.0, 0.1629], ["Ga", 0.6667, 0.1667, 0.1629], ["Ga", 0.8333, 0.5, 0.1629], ["Ga", 0.0, 0.8333, 0.1629], ["Ga", 1.0, 0.3333, 0.1629], ["N", 0.0, 0.5, 0.1762], ["N", 0.1667, 0.8333, 0.1762], ["N", 0.0, 0.0, 0.1762], ["N", 0.1667, 0.3333, 0.1762], ["N", 0.3333, 0.6667, 0.1762], ["N", 0.3333, 0.1667, 0.1762], ["N", 0.5, 0.5, 0.1762], ["N", 0.6667, 0.8333, 0.1762], ["N", 0.5, 0.0, 0.1762], ["N", 0.6667, 0.3333, 0.1762], ["N", 0.8333, 0.6667, 0.1762], ["N", 0.8333, 0.1667, 0.1762], ["Ga", 0.0, 0.5, 0.2172], ["Ga", 0.1667, 0.8333, 0.2172], ["Ga", 0.0, 0.0, 0.2172], ["Ga", 0.1667, 0.3333, 0.2172], ["Ga", 0.3333, 0.6667, 0.2172], ["Ga", 0.3333, 0.1667, 0.2172], ["Ga", 0.5, 0.5, 0.2172], ["Ga", 0.6667, 0.8333, 0.2172], ["Ga", 0.5, 0.0, 0.2172], ["Ga", 0.6667, 0.3333, 0.2172], ["Ga", 0.8333, 0.6667, 0.2172], ["Ga", 0.8333, 0.1667, 0.2172], ["N", 0.1667, 0.6667, 0.2305], ["N", 0.3333, 1.0, 0.2305], ["N", 0.1667, 0.1667, 0.2305], ["N", 0.3333, 0.5, 0.2305], ["N", 0.5, 0.8333, 0.2305], ["N", 0.5, 0.3333, 0.2305], ["N", 0.6667, 0.6667, 0.2305], ["N", 0.8333, 1.0, 0.2305], ["N", 0.6667, 0.1667, 0.2305], ["N", 0.8333, 0.5, 0.2305], ["N", 0.0, 0.8333, 0.2305], ["N", 1.0, 0.3333, 0.2305], ["H", 0.3333, 1.0, 0.2519], ["H", 0.1667, 0.1667, 0.2519], ["H", 0.3333, 0.5, 0.2519], ["H", 0.5, 0.8333, 0.2519], ["H", 0.6667, 0.6667, 0.2519], ["H", 0.6667, 0.1667, 0.2519], ["H", 0.8333, 0.5, 0.2519], ["H", 0.0, 0.8333, 0.2519], ["H", 1.0, 0.3333, 0.2519], ["O", 0.0572, 0.8797, 0.7638], ["Al", 0.9602, 0.8294, 0.8658], ["O", 0.3661, 0.0062, 0.9109], ["O", 0.4931, 0.4023, 0.878], ["Al", 0.1498, 0.6652, 0.8552], ["O", 0.7656, 0.6196, 0.9653], ["Al", 0.1671, 0.1853, 0.8414], ["O", 0.3297, 0.7809, 0.6782], ["O", 0.6797, 0.7336, 0.9156], ["Al", 0.2088, 0.9957, 0.6479], ["Zn", 0.0437, 0.7141, 0.7439], ["Al", 0.3576, 0.8141, 0.739], ["O", 0.3111, 0.361, 0.7106], ["O", 0.668, 0.9824, 0.6768], ["O", 0.9953, 0.9858, 0.6258], ["O", 0.6958, 0.3626, 0.6263], ["Al", 0.4787, 0.4706, 0.6982], ["O", 0.7371, 0.8058, 0.731], ["O", 0.2466, 0.2134, 0.8957], ["Al", 0.3694, 0.8195, 0.8083], ["O", 0.8499, 0.4698, 0.8121], ["Al", 0.0794, 0.074, 0.8968], ["O", 0.9594, 0.1087, 0.9147], ["Zn", 0.6605, 0.8054, 0.6935], ["O", 0.4876, 0.6301, 0.6879], ["Al", 0.1979, 0.1865, 0.7008], ["Al", 0.8353, 0.833, 0.6375], ["Al", 0.9185, 0.7293, 0.6828], ["O", 0.2351, 0.1671, 0.6642], ["Al", 0.2988, 0.4913, 0.9487], ["O", 0.8308, 0.4107, 0.734], ["O", 0.5152, 0.041, 0.9631], ["Zn", 0.9915, 0.8354, 0.7977], ["Al", 0.6518, 0.0796, 0.7053], ["O", 0.9991, 0.8895, 0.9055], ["Al", 0.1976, 0.0091, 0.7434], ["O", 0.9003, 0.6885, 0.7184], ["O", 0.6085, 0.4817, 0.9246], ["O", 0.3565, 0.174, 0.9578], ["O", 0.9038, 0.7771, 0.8302], ["O", 0.3251, 0.1946, 0.8314], ["Al", 0.3555, 0.0185, 0.9461], ["Zn", 0.8916, 0.9979, 0.7284], ["O", 0.0477, 0.0255, 0.8607], ["O", 0.3179, 0.1138, 0.7697], ["O", 0.021, 0.4828, 0.6246], ["O", 0.6068, 0.3017, 0.7691], ["O", 0.7968, 0.6647, 0.6249], ["Al", 0.3369, 0.959, 0.6982], ["O", 0.4235, 0.7153, 0.8266], ["O", 0.2248, 0.8573, 0.7277], ["Zn", 0.481, 0.1229, 0.7863], ["Al", 0.3444, 0.8492, 0.6438], ["Al", 0.683, 0.1682, 0.9475], ["O", 0.0879, 0.0711, 0.7278], ["Zn", 0.3157, 0.5066, 0.8165], ["Zn", 0.2716, 0.2313, 0.7907], ["O", 0.1824, 0.3481, 0.6256], ["Zn", 0.0619, 0.7863, 0.9281], ["Al", 0.0621, 0.5607, 0.8039], ["Al", 0.1794, 0.5032, 0.6378], ["O", 0.3308, 0.4568, 0.916], ["Al", 0.6171, 0.5903, 0.8907], ["O", 0.7003, 0.8625, 0.6248], ["Al", 0.6306, 0.6499, 0.9482], ["O", 0.8041, 0.4172, 0.8716], ["O", 0.1938, 0.8692, 0.959], ["O", 0.2372, 0.37, 0.8502], ["O", 0.3266, 0.111, 0.7139], ["Al", 0.9931, 0.1732, 0.9486], ["O", 0.7494, 0.5826, 0.7712], ["O", 0.4826, 0.9624, 0.7189], ["O", 0.8645, 0.2926, 0.7776], ["O", 0.2073, 0.8587, 0.624], ["O", 0.6607, 0.1486, 0.9129], ["O", 0.6057, 0.4909, 0.7225], ["O", 0.7854, 0.1963, 0.835], ["Zn", 0.8477, 0.3402, 0.6424], ["O", 0.0861, 0.1721, 0.8084], ["O", 0.1876, 0.7353, 0.8198], ["O", 0.8374, 0.1729, 0.9623], ["O", 0.2841, 0.6987, 0.8767], ["O", 0.1891, 0.4929, 0.6745], ["O", 0.5109, 0.9588, 0.6251], ["O", 0.0403, 0.718, 0.8723], ["Al", 0.784, 0.4045, 0.6984], ["O", 0.3282, 0.1512, 0.6214], ["Al", 0.8097, 0.4426, 0.7729], ["O", 0.489, 0.0037, 0.8141], ["O", 0.4881, 0.6214, 0.8742], ["O", 0.9862, 0.022, 0.9626], ["Al", 0.4479, 0.751, 0.8635], ["O", 0.9006, 0.3564, 0.6817], ["O", 0.5046, 0.4572, 0.6233], ["O", 0.5364, 0.1705, 0.861], ["O", 0.3703, 0.4327, 0.7821], ["O", 0.5181, 0.3929, 0.6693], ["O", 0.7113, 0.3365, 0.9612], ["O", 0.3615, 0.0054, 0.6631], ["Al", 0.8833, 0.5759, 0.8864], ["Zn", 0.8329, 0.907, 0.9294], ["Al", 0.671, 0.4926, 0.6444], ["O", 0.3105, 0.6437, 0.7284], ["O", 0.0789, 0.8646, 0.6711], ["Al", 0.3856, 0.2974, 0.6437], ["O", 0.6837, 0.8175, 0.9637], ["O", 0.155, 0.474, 0.7925], ["O", 0.81, 0.8001, 0.6728], ["O", 0.3742, 0.8227, 0.7734], ["Al", 0.3435, 0.4306, 0.88], ["O", 0.1478, 0.3263, 0.9617], ["Zn", 0.766, 0.5796, 0.8285], ["Al", 0.7538, 0.4903, 0.9416], ["O", 0.0457, 0.4928, 0.8412], ["O", 0.8015, 0.5381, 0.6731], ["O", 0.0414, 0.1955, 0.6847], ["Zn", 0.4012, 0.3071, 0.9224], ["Zn", 0.9872, 0.2619, 0.7992], ["Zn", 0.0599, 0.1663, 0.6464], ["O", 0.7971, 0.118, 0.7274], ["Al", 0.3319, 0.6362, 0.6921], ["Al", 0.6728, 0.9957, 0.6403], ["Al", 0.5171, 0.062, 0.8913], ["Al", 0.4875, 0.2958, 0.8491], ["Zn", 0.5539, 0.4474, 0.7837], ["O", 0.4664, 0.5281, 0.9647], ["O", 1.0, 0.5855, 0.7721], ["O", 0.2737, 0.62, 0.963], ["Zn", 0.2374, 0.477, 0.7542], ["O", 0.5837, 0.4282, 0.8242], ["O", 0.5465, 0.943, 0.8678], ["O", 0.9116, 0.5844, 0.9231], ["Zn", 0.5179, 0.2605, 0.7302], ["O", 0.0631, 0.3655, 0.7304], ["O", 0.6345, 0.231, 0.7008], ["O", 0.3132, 0.6698, 0.6258], ["Al", 0.8894, 0.2896, 0.7421], ["Al", 0.0509, 0.3521, 0.6938], ["Al", 0.6096, 0.0818, 0.8414], ["O", 0.7866, 0.658, 0.875], ["Al", 0.7453, 0.6487, 0.7373], ["Al", 0.8601, 0.374, 0.8418], ["O", 0.8156, 0.1547, 0.6268]]}, "structure_after_r2scan": {"lattice_angstrom": [[9.567, 5.524, 0.0], [-9.567, 5.524, 0.0], [0.0, 0.0, 47.84]], "sites_fractional": [["Ga", 0.0029, 0.5, 0.586], ["Ga", 0.1705, 0.8325, 0.586], ["Ga", 0.0033, 0.0019, 0.5851], ["Ga", 0.1695, 0.3339, 0.5858], ["Ga", 0.3354, 0.6687, 0.5863], ["Ga", 0.3369, 0.1634, 0.5837], ["Ga", 0.4999, 0.4949, 0.586], ["Ga", 0.6719, 0.8332, 0.5868], ["Ga", 0.5015, 0.9968, 0.5873], ["Ga", 0.6676, 0.334, 0.5875], ["Ga", 0.8308, 0.6626, 0.5865], ["Ga", 0.834, 0.1653, 0.587], ["N", 0.1676, 0.6659, 0.5723], ["N", 0.3382, 0.997, 0.572], ["N", 0.169, 0.1678, 0.5724], ["N", 0.3357, 0.5012, 0.5732], ["N", 0.5045, 0.8322, 0.5734], ["N", 0.5034, 0.3311, 0.5718], ["N", 0.6653, 0.665, 0.573], ["N", 0.836, 0.0012, 0.5726], ["N", 0.6669, 0.1661, 0.5742], ["N", 0.8358, 0.4997, 0.5733], ["N", 0.0005, 0.8314, 0.5738], ["N", 0.0, 0.3303, 0.5731], ["Ga", 0.1666, 0.6666, 0.5321], ["Ga", 0.3345, 0.9993, 0.5318], ["Ga", 0.1667, 0.1672, 0.5318], ["Ga", 0.3339, 0.5005, 0.5324], ["Ga", 0.5007, 0.8332, 0.5325], ["Ga", 0.5012, 0.3333, 0.5318], ["Ga", 0.6662, 0.6667, 0.5324], ["Ga", 0.8334, 0.0005, 0.5321], ["Ga", 0.6663, 0.1667, 0.5329], ["Ga", 0.8336, 0.5, 0.5325], ["Ga", 0.0, 0.8326, 0.5325], ["Ga", 0.9996, 0.3326, 0.5323], ["N", 0.0, 0.5, 0.5188], ["N", 0.1667, 0.8333, 0.5188], ["N", 0.0, 0.0, 0.5188], ["N", 0.1667, 0.3333, 0.5188], ["N", 0.3333, 0.6667, 0.5188], ["N", 0.3333, 0.1667, 0.5188], ["N", 0.5, 0.5, 0.5188], ["N", 0.6667, 0.8333, 0.5188], ["N", 0.5, 0.0, 0.5188], ["N", 0.6667, 0.3333, 0.5188], ["N", 0.8333, 0.6667, 0.5188], ["N", 0.8333, 0.1667, 0.5188], ["Ga", 0.0, 0.5, 0.4779], ["Ga", 0.1667, 0.8333, 0.4779], ["Ga", 0.0, 0.0, 0.4779], ["Ga", 0.1667, 0.3333, 0.4779], ["Ga", 0.3333, 0.6667, 0.4779], ["Ga", 0.3333, 0.1667, 0.4779], ["Ga", 0.5, 0.5, 0.4779], ["Ga", 0.6667, 0.8333, 0.4779], ["Ga", 0.5, 0.0, 0.4779], ["Ga", 0.6667, 0.3333, 0.4779], ["Ga", 0.8333, 0.6667, 0.4779], ["Ga", 0.8333, 0.1667, 0.4779], ["N", 0.1667, 0.6667, 0.4645], ["N", 0.3333, 1.0, 0.4645], ["N", 0.1667, 0.1667, 0.4645], ["N", 0.3333, 0.5, 0.4645], ["N", 0.5, 0.8333, 0.4645], ["N", 0.5, 0.3333, 0.4645], ["N", 0.6667, 0.6667, 0.4645], ["N", 0.8333, 1.0, 0.4645], ["N", 0.6667, 0.1667, 0.4645], ["N", 0.8333, 0.5, 0.4645], ["N", 0.0, 0.8333, 0.4645], ["N", 1.0, 0.3333, 0.4645], ["Ga", 0.1667, 0.6667, 0.4236], ["Ga", 0.3333, 1.0, 0.4236], ["Ga", 0.1667, 0.1667, 0.4236], ["Ga", 0.3333, 0.5, 0.4236], ["Ga", 0.5, 0.8333, 0.4236], ["Ga", 0.5, 0.3333, 0.4236], ["Ga", 0.6667, 0.6667, 0.4236], ["Ga", 0.8333, 1.0, 0.4236], ["Ga", 0.6667, 0.1667, 0.4236], ["Ga", 0.8333, 0.5, 0.4236], ["Ga", 0.0, 0.8333, 0.4236], ["Ga", 1.0, 0.3333, 0.4236], ["N", 0.0, 0.5, 0.4102], ["N", 0.1667, 0.8333, 0.4102], ["N", 0.0, 0.0, 0.4102], ["N", 0.1667, 0.3333, 0.4102], ["N", 0.3333, 0.6667, 0.4102], ["N", 0.3333, 0.1667, 0.4102], ["N", 0.5, 0.5, 0.4102], ["N", 0.6667, 0.8333, 0.4102], ["N", 0.5, 0.0, 0.4102], ["N", 0.6667, 0.3333, 0.4102], ["N", 0.8333, 0.6667, 0.4102], ["N", 0.8333, 0.1667, 0.4102], ["Ga", 0.0, 0.5, 0.3693], ["Ga", 0.1667, 0.8333, 0.3693], ["Ga", 0.0, 0.0, 0.3693], ["Ga", 0.1667, 0.3333, 0.3693], ["Ga", 0.3333, 0.6667, 0.3693], ["Ga", 0.3333, 0.1667, 0.3693], ["Ga", 0.5, 0.5, 0.3693], ["Ga", 0.6667, 0.8333, 0.3693], ["Ga", 0.5, 0.0, 0.3693], ["Ga", 0.6667, 0.3333, 0.3693], ["Ga", 0.8333, 0.6667, 0.3693], ["Ga", 0.8333, 0.1667, 0.3693], ["N", 0.1667, 0.6667, 0.356], ["N", 0.3333, 1.0, 0.356], ["N", 0.1667, 0.1667, 0.356], ["N", 0.3333, 0.5, 0.356], ["N", 0.5, 0.8333, 0.356], ["N", 0.5, 0.3333, 0.356], ["N", 0.6667, 0.6667, 0.356], ["N", 0.8333, 1.0, 0.356], ["N", 0.6667, 0.1667, 0.356], ["N", 0.8333, 0.5, 0.356], ["N", 0.0, 0.8333, 0.356], ["N", 1.0, 0.3333, 0.356], ["H", 0.3333, 1.0, 0.3346], ["H", 0.1667, 0.1667, 0.3346], ["H", 0.3333, 0.5, 0.3346], ["H", 0.5, 0.8333, 0.3346], ["H", 0.6667, 0.6667, 0.3346], ["H", 0.6667, 0.1667, 0.3346], ["H", 0.8333, 0.5, 0.3346], ["H", 0.0, 0.8333, 0.3346], ["H", 1.0, 0.3333, 0.3346], ["Ga", 0.0022, 0.5033, 0.0061], ["Ga", 0.1663, 0.8381, 0.9971], ["Ga", 0.9964, 0.0011, 0.9994], ["Ga", 0.1658, 0.3328, 0.0007], ["Ga", 0.3285, 0.6657, 0.9984], ["Ga", 0.3358, 0.1695, 0.9978], ["Ga", 0.4946, 0.5035, 0.0013], ["Ga", 0.6668, 0.8344, 0.0006], ["Ga", 0.4988, 0.0006, 0.0012], ["Ga", 0.6667, 0.3347, 1.0], ["Ga", 0.8246, 0.6659, 0.0012], ["Ga", 0.8303, 0.1655, 0.0008], ["N", 0.1653, 0.6732, 0.0133], ["N", 0.3314, 0.0008, 0.0134], ["N", 0.1678, 0.167, 0.0128], ["N", 0.3268, 0.4991, 0.0145], ["N", 0.4961, 0.8318, 0.0128], ["N", 0.5017, 0.3378, 0.0126], ["N", 0.6614, 0.6659, 0.0155], ["N", 0.8319, 0.0028, 0.0145], ["N", 0.6669, 0.1691, 0.0139], ["N", 0.8335, 0.5012, 0.0137], ["N", 0.997, 0.8329, 0.0117], ["N", 0.9983, 0.3335, 0.0135], ["Ga", 0.1688, 0.67, 0.0544], ["Ga", 0.3327, 0.0003, 0.0537], ["Ga", 0.1675, 0.1664, 0.0537], ["Ga", 0.3326, 0.5001, 0.0545], ["Ga", 0.4995, 0.8328, 0.0537], ["Ga", 0.4996, 0.3336, 0.0537], ["Ga", 0.6655, 0.6666, 0.055], ["Ga", 0.8331, 0.9998, 0.0545], ["Ga", 0.6666, 0.1668, 0.0545], ["Ga", 0.8319, 0.5001, 0.0549], ["Ga", 0.0004, 0.8337, 0.0533], ["Ga", 0.0, 0.3319, 0.0549], ["N", 0.0, 0.5, 0.0677], ["N", 0.1667, 0.8333, 0.0677], ["N", 0.0, 0.0, 0.0677], ["N", 0.1667, 0.3333, 0.0677], ["N", 0.3333, 0.6667, 0.0677], ["N", 0.3333, 0.1667, 0.0677], ["N", 0.5, 0.5, 0.0677], ["N", 0.6667, 0.8333, 0.0677], ["N", 0.5, 0.0, 0.0677], ["N", 0.6667, 0.3333, 0.0677], ["N", 0.8333, 0.6667, 0.0677], ["N", 0.8333, 0.1667, 0.0677], ["Ga", 0.0, 0.5, 0.1086], ["Ga", 0.1667, 0.8333, 0.1086], ["Ga", 0.0, 0.0, 0.1086], ["Ga", 0.1667, 0.3333, 0.1086], ["Ga", 0.3333, 0.6667, 0.1086], ["Ga", 0.3333, 0.1667, 0.1086], ["Ga", 0.5, 0.5, 0.1086], ["Ga", 0.6667, 0.8333, 0.1086], ["Ga", 0.5, 0.0, 0.1086], ["Ga", 0.6667, 0.3333, 0.1086], ["Ga", 0.8333, 0.6667, 0.1086], ["Ga", 0.8333, 0.1667, 0.1086], ["N", 0.1667, 0.6667, 0.122], ["N", 0.3333, 1.0, 0.122], ["N", 0.1667, 0.1667, 0.122], ["N", 0.3333, 0.5, 0.122], ["N", 0.5, 0.8333, 0.122], ["N", 0.5, 0.3333, 0.122], ["N", 0.6667, 0.6667, 0.122], ["N", 0.8333, 1.0, 0.122], ["N", 0.6667, 0.1667, 0.122], ["N", 0.8333, 0.5, 0.122], ["N", 0.0, 0.8333, 0.122], ["N", 1.0, 0.3333, 0.122], ["Ga", 0.1667, 0.6667, 0.1629], ["Ga", 0.3333, 1.0, 0.1629], ["Ga", 0.1667, 0.1667, 0.1629], ["Ga", 0.3333, 0.5, 0.1629], ["Ga", 0.5, 0.8333, 0.1629], ["Ga", 0.5, 0.3333, 0.1629], ["Ga", 0.6667, 0.6667, 0.1629], ["Ga", 0.8333, 1.0, 0.1629], ["Ga", 0.6667, 0.1667, 0.1629], ["Ga", 0.8333, 0.5, 0.1629], ["Ga", 0.0, 0.8333, 0.1629], ["Ga", 1.0, 0.3333, 0.1629], ["N", 0.0, 0.5, 0.1762], ["N", 0.1667, 0.8333, 0.1762], ["N", 0.0, 0.0, 0.1762], ["N", 0.1667, 0.3333, 0.1762], ["N", 0.3333, 0.6667, 0.1762], ["N", 0.3333, 0.1667, 0.1762], ["N", 0.5, 0.5, 0.1762], ["N", 0.6667, 0.8333, 0.1762], ["N", 0.5, 0.0, 0.1762], ["N", 0.6667, 0.3333, 0.1762], ["N", 0.8333, 0.6667, 0.1762], ["N", 0.8333, 0.1667, 0.1762], ["Ga", 0.0, 0.5, 0.2172], ["Ga", 0.1667, 0.8333, 0.2172], ["Ga", 0.0, 0.0, 0.2172], ["Ga", 0.1667, 0.3333, 0.2172], ["Ga", 0.3333, 0.6667, 0.2172], ["Ga", 0.3333, 0.1667, 0.2172], ["Ga", 0.5, 0.5, 0.2172], ["Ga", 0.6667, 0.8333, 0.2172], ["Ga", 0.5, 0.0, 0.2172], ["Ga", 0.6667, 0.3333, 0.2172], ["Ga", 0.8333, 0.6667, 0.2172], ["Ga", 0.8333, 0.1667, 0.2172], ["N", 0.1667, 0.6667, 0.2305], ["N", 0.3333, 1.0, 0.2305], ["N", 0.1667, 0.1667, 0.2305], ["N", 0.3333, 0.5, 0.2305], ["N", 0.5, 0.8333, 0.2305], ["N", 0.5, 0.3333, 0.2305], ["N", 0.6667, 0.6667, 0.2305], ["N", 0.8333, 1.0, 0.2305], ["N", 0.6667, 0.1667, 0.2305], ["N", 0.8333, 0.5, 0.2305], ["N", 0.0, 0.8333, 0.2305], ["N", 1.0, 0.3333, 0.2305], ["H", 0.3333, 1.0, 0.2519], ["H", 0.1667, 0.1667, 0.2519], ["H", 0.3333, 0.5, 0.2519], ["H", 0.5, 0.8333, 0.2519], ["H", 0.6667, 0.6667, 0.2519], ["H", 0.6667, 0.1667, 0.2519], ["H", 0.8333, 0.5, 0.2519], ["H", 0.0, 0.8333, 0.2519], ["H", 1.0, 0.3333, 0.2519], ["O", 0.0531, 0.8918, 0.7637], ["Al", 0.9738, 0.8444, 0.8669], ["O", 0.343, 0.9669, 0.9123], ["O", 0.4888, 0.4329, 0.8768], ["Al", 0.1493, 0.648, 0.8553], ["O", 0.7625, 0.6156, 0.9652], ["Al", 0.1718, 0.2054, 0.8416], ["O", 0.3419, 0.7792, 0.6761], ["O", 0.6907, 0.7436, 0.9161], ["Al", 0.1894, 0.9914, 0.6458], ["Zn", 0.0423, 0.7293, 0.7436], ["Al", 0.3465, 0.821, 0.7373], ["O", 0.3013, 0.3696, 0.7089], ["O", 0.6697, 0.9865, 0.6771], ["O", 0.0056, 0.9983, 0.6244], ["O", 0.6907, 0.3616, 0.6259], ["Al", 0.4726, 0.4711, 0.6978], ["O", 0.7304, 0.8096, 0.7308], ["O", 0.2658, 0.181, 0.9041], ["Al", 0.3612, 0.8293, 0.8068], ["O", 0.8563, 0.4837, 0.8104], ["Al", 0.0938, 0.0815, 0.8984], ["O", 0.9695, 0.1168, 0.9139], ["Zn", 0.6485, 0.8057, 0.6935], ["O", 0.4814, 0.6278, 0.6876], ["Al", 0.1912, 0.1946, 0.6999], ["Al", 0.8585, 0.8363, 0.6401], ["Al", 0.8934, 0.7146, 0.6823], ["O", 0.2263, 0.1654, 0.664], ["Al", 0.3, 0.4944, 0.9477], ["O", 0.8225, 0.4097, 0.7335], ["O", 0.5177, 0.0338, 0.963], ["Zn", 0.0018, 0.8474, 0.7984], ["Al", 0.652, 0.0816, 0.7055], ["O", 0.0129, 0.8951, 0.9045], ["Al", 0.1959, 0.0225, 0.7438], ["O", 0.8961, 0.695, 0.7179], ["O", 0.6153, 0.4911, 0.923], ["O", 0.3644, 0.1697, 0.9607], ["O", 0.9284, 0.7865, 0.8318], ["O", 0.3287, 0.2157, 0.8309], ["Al", 0.358, 0.0186, 0.9477], ["Zn", 0.8865, 0.9975, 0.7287], ["O", 0.0628, 0.045, 0.8615], ["O", 0.3125, 0.1232, 0.7705], ["O", 0.0168, 0.4837, 0.6242], ["O", 0.607, 0.3128, 0.7699], ["O", 0.7958, 0.6622, 0.6246], ["Al", 0.3532, 0.9997, 0.7003], ["O", 0.4323, 0.7354, 0.8234], ["O", 0.2224, 0.877, 0.7256], ["Zn", 0.4771, 0.1372, 0.7866], ["Al", 0.3417, 0.852, 0.6443], ["Al", 0.6781, 0.1693, 0.9473], ["O", 0.0834, 0.0726, 0.7259], ["Zn", 0.3196, 0.5203, 0.8146], ["Zn", 0.276, 0.2485, 0.7908], ["O", 0.1793, 0.3521, 0.625], ["Zn", 0.1362, 0.8251, 0.9177], ["Al", 0.0573, 0.5662, 0.8028], ["Al", 0.176, 0.5068, 0.6375], ["O", 0.3263, 0.4736, 0.9132], ["Al", 0.6316, 0.6103, 0.8898], ["O", 0.716, 0.8691, 0.6254], ["Al", 0.6344, 0.6524, 0.9479], ["O", 0.7977, 0.4392, 0.8675], ["O", 0.1985, 0.8678, 0.9591], ["O", 0.245, 0.3906, 0.8505], ["O", 0.3345, 0.1378, 0.7153], ["Al", 0.9951, 0.1787, 0.9478], ["O", 0.7508, 0.5911, 0.7702], ["O", 0.4806, 0.9697, 0.7188], ["O", 0.8662, 0.3014, 0.7778], ["O", 0.2066, 0.8599, 0.6233], ["O", 0.6329, 0.1586, 0.9135], ["O", 0.6, 0.4939, 0.7222], ["O", 0.7639, 0.201, 0.8352], ["Zn", 0.843, 0.34, 0.6419], ["O", 0.0896, 0.1872, 0.8088], ["O", 0.1851, 0.7327, 0.8214], ["O", 0.8358, 0.1749, 0.9609], ["O", 0.29, 0.6504, 0.8724], ["O", 0.1803, 0.4947, 0.6741], ["O", 0.5116, 0.9624, 0.626], ["O", 0.0627, 0.7183, 0.8764], ["Al", 0.7763, 0.3973, 0.6978], ["O", 0.3241, 0.1497, 0.6214], ["Al", 0.8101, 0.4541, 0.772], ["O", 0.475, 0.012, 0.8137], ["O", 0.5248, 0.6666, 0.8719], ["O", 0.9853, 0.0269, 0.9624], ["Al", 0.4614, 0.7719, 0.8597], ["O", 0.8932, 0.3523, 0.6813], ["O", 0.4991, 0.4535, 0.6231], ["O", 0.517, 0.1798, 0.8625], ["O", 0.3768, 0.4482, 0.7817], ["O", 0.5113, 0.3904, 0.6694], ["O", 0.7063, 0.3346, 0.9616], ["O", 0.3307, 0.993, 0.6648], ["Al", 0.89, 0.5815, 0.888], ["Zn", 0.848, 0.9078, 0.9311], ["Al", 0.6645, 0.4921, 0.644], ["O", 0.3047, 0.6512, 0.7276], ["O", 0.0233, 0.85, 0.6615], ["Al", 0.3802, 0.2942, 0.644], ["O", 0.6854, 0.8171, 0.9642], ["O", 0.1571, 0.4862, 0.7915], ["O", 0.7754, 0.7715, 0.6724], ["O", 0.3481, 0.8303, 0.772], ["Al", 0.3514, 0.5063, 0.8772], ["O", 0.1502, 0.3301, 0.961], ["Zn", 0.7777, 0.5874, 0.8325], ["Al", 0.7534, 0.4878, 0.9414], ["O", 0.0379, 0.4836, 0.8401], ["O", 0.7915, 0.529, 0.6731], ["O", 0.0342, 0.1976, 0.684], ["Zn", 0.4195, 0.34, 0.9159], ["Zn", 0.9955, 0.2773, 0.7982], ["Zn", 0.0545, 0.1736, 0.6454], ["O", 0.7945, 0.1206, 0.728], ["Al", 0.3275, 0.6341, 0.6916], ["Al", 0.6756, 0.9938, 0.6405], ["Al", 0.4935, 0.0642, 0.8916], ["Al", 0.4848, 0.3183, 0.8499], ["Zn", 0.5607, 0.4648, 0.7855], ["O", 0.4668, 0.5268, 0.9634], ["O", 0.0029, 0.594, 0.7701], ["O", 0.277, 0.6231, 0.9626], ["Zn", 0.231, 0.4893, 0.7534], ["O", 0.5926, 0.4446, 0.825], ["O", 0.5239, 0.9516, 0.8672], ["O", 0.9073, 0.5622, 0.923], ["Zn", 0.5248, 0.2815, 0.7317], ["O", 0.0578, 0.3692, 0.7301], ["O", 0.6251, 0.227, 0.7001], ["O", 0.3092, 0.6696, 0.6246], ["Al", 0.8853, 0.2925, 0.7424], ["Al", 0.0456, 0.3541, 0.6935], ["Al", 0.5896, 0.0943, 0.8416], ["O", 0.8051, 0.6762, 0.8759], ["Al", 0.7397, 0.6539, 0.7369], ["Al", 0.8517, 0.3787, 0.84], ["O", 0.8156, 0.1554, 0.6265]]}, "definitions": "The barrier for holes is the channel's valence edge less the insulator's, and that for electrons is the insulator's conduction edge less the channel's. By our own rule, the glass's valence edge passes over one filled level for every 20 anions, which in oxides usually puts it 0.2 to 0.7 eV under the highest, and with nitrogen can put it further. Its conduction edge passes over up to as many empty levels that are spread over fewer than ten atoms.", "run_times": ["r²SCAN and HSE06 on the channel's crystal (4 atoms): 11 s on 16 vCPUs (Intel Xeon).", "melt, quench and vibrations of the glass with PET-MAD, 6 runs (127 atoms): 2,725 to 2,866 s each on 4 vCPUs (AMD EPYC).", "r²SCAN relaxation of the glass in the DFT code, 6 runs (127 atoms): 168 to 658 s each on 16 vCPUs (AMD EPYC, Intel Xeon).", "levels of the glass in the DFT code, once with HSE06 and twice with dielectric-dependent PBE0, 6 runs (127 atoms): 252 to 1,050 s each on 16 vCPUs (AMD EPYC, Intel Xeon).", "melt and quench of the insulator on the channel with PET-MAD, 10 runs (311 atoms): 808 to 1,613 s each on 16 vCPUs (AMD EPYC, Intel Xeon).", "r²SCAN relaxation of the stack in the DFT code, 10 runs (401 atoms): 300 to 1,092 s each on 16 vCPUs (AMD EPYC, Intel Xeon)."]}